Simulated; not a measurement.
{"what": "Decomposition of RhH(CO)4 in the gas", "formula": "RhC4HO4", "about": "The first step by which one uncharged molecule falls into two, in the gas, which competes with atomic layer deposition. Routes of several steps, chains of radicals, reactions between molecules and those on surfaces weren't searched, and any of them can be far faster. The molecule is a precursor, a co-reactant or a possible by-product of a cycle that deposits a conductor, and may never have been made. Formulas show which atoms are joined, and no multiple bonds.", "method": {"program": "The DFT code, in Gaussian basis sets, with all electrons and scalar relativity (X2C), but for the values that are marked as in plane waves.", "search": "The learned potential OrbMol-v2 searched each species' shapes, conformers and spins. It also ranked the breaking of every bond outside a ring, and the usual eliminations, in which an atom or group moves through a ring of up to six to another that then leaves. It sought the saddles of up to six with low products. DFT followed the loss of each ligand from a metal, and what the potential found likeliest of the rest. Retro-ene steps, those that break two bonds of a ring, and most within one alkyl group weren't searched.", "structures": "The lowest few forms of each low spin, and the saddles, were relaxed in PBE0-D3(BJ), which also gave the harmonic vibrations. That used x2c-TZVPPall on C and H, and the energies' basis on other atoms.", "energies": "Single points on those structures, each with a search for lower electronic states, in x2c-TZVPPall (quadruple zeta from K on) with added diffuse functions, and with no counterpoise correction. Open shells are unrestricted, and so is a singlet where that lowers it. Each species has the spin that is lowest in ωB97M-V, which is the main method, and a saddle has the molecule's. ωB97M(2) is a double hybrid, which can fail badly for a partly filled d shell.", "CCSD(T)": "On restricted Hartree–Fock orbitals, in x2c-TZVPPall, plus MP2's change on going to x2c-QZVPPall with added diffuse functions. Hf to Hg instead have cc-pwCVTZ-PP and cc-pwCVQZ-PP, with core potentials. The valence is correlated, with any shells just under it. It isn't extrapolated to a complete basis.", "plane_waves": "Four functionals that are used on metals' surfaces are shown for comparison, and enter no rate. They are PAW single points on the same structures and spins, with 10 Å or more between periodic images, and cutoffs centred on 510 or 570 eV. RPBE has no dispersion, and optB88-vdW is close kin to rev-vdW-DF2, so their agreement shows little.", "thermal_terms": "An ideal gas of rigid rotors with unscaled harmonic vibrations, in one conformer. The entropy of modes under about 100 cm⁻¹ is damped by Grimme's formula. All the methods share these terms, and the spin–orbit shift.", "charges_and_bond_orders": "Intrinsic charges come from the DFT code's own form of intrinsic atomic orbitals, and bond orders are Wiberg–Mayer indices in similar orbitals.", "rates": "A channel with a saddle has transition-state theory's rate, with no tunnelling. One without is a rough ceiling, as no path was calculated: the equilibrium constant, times the rate at which its products would rejoin at every collision of hard spheres 5 Å across. That ceiling and kT/h cap every channel. A barrier to rejoining, a change of spin or the need to line up can make the real rate lower by powers of ten. Each is then slowed to 100 Pa of N2 by Lindemann and Hinshelwood's formula, with strong collisions and harmonic states. They're forward rates alone, and an error of 10 kJ/mol changes one 8-fold at 300 °C. The shared entropies' error can be tenfold too, and isn't in the spread."}, "check_against_measurements": "On 25 measured binding enthalpies of neutral ligands (mostly CO on transition metals, and amines and ethers on group 13), ωB97M-V is off by a mean of 13 kJ/mol (12%), and misses the marks that were set beforehand. On 30 measured transition metals' bond enthalpies (nearly all to F, Cl or methyl, and none of them to Zr or Hf), ωB97M-V is off by a mean of 18 kJ/mol (4.8%), and passes the marks that were set beforehand. Those had too few cases like this molecule's fastest channel to check it. Against 5 measured rates of silanes' and aluminium alkyls' eliminations at high pressure, the rates were off by a mean factor of 18.1 in ωB97M-V, 19.8 in PBE0-D3(BJ) and 86.0 in r²SCAN-D4. As free-energy barriers, in ωB97M-V, 8 differences between them of over 0.2 eV (0.68 on average) were 29% off, and 100% had the right sign. So ωB97M-V missed our pass mark (tenfold, with differences under 50% off and 85% right in sign). No transition metal's rate was checked, nor the slowing at low pressure.", "searched": {"starts_of_the_molecule": 26, "channels_ranked_by_the_learned_potential": 4, "saddles_sought": 0, "saddles_that_it_found": 0}, "channels": [{"reaction": "RhH(CO)4 → RhH(CO)3 + CO", "how": "a ligand leaves the metal", "products_less_the_molecule": {"enthalpy_at_298_K_kJ_per_mol": {"ωB97M-V": 63.9, "PBE0-D3(BJ)": 84.3, "r²SCAN-D4": 99.5, "ωB97M(2)": 84.8, "CCSD(T)": 74.2}, "agreement": "They agree on its sign, and span 36 kJ/mol, or 56% of ωB97M-V's.", "the_same_in_plane_waves": {"rev-vdW-DF2": 90.6, "r²SCAN+rVV10": 101.3, "optB88-vdW": 84.3, "RPBE": 65.2}, "spin–orbit_shift_within_those_kJ_per_mol (self-consistent two-component PBE0's)": 0.1, "PBE0-D3(BJ)_entropy_at_298_K_and_1_bar_J_per_mol_K": 157}, "ceiling_on_the_forward_rate_at_300_°C": {"log10_per_s_in_100_Pa_of_N2": {"ωB97M-V": 6.5, "PBE0-D3(BJ)": 5.9, "r²SCAN-D4": 5.5, "ωB97M(2)": 5.9, "CCSD(T)": 6.2}, "in_ωB97M-V": {"at_high_pressure": {"log10_per_s": 12.4, "Arrhenius_energy_kJ_per_mol": 63, "log10_of_the_prefactor_per_s": 18.1}, "log10_of_the_share_of_10_Pa_of_this_reactant_that_this_step_alone_would_split_at_equilibrium": 0.0}}}, {"reaction": "RhH(CO)4 → Rh(CO)4 + H", "how": "a ligand leaves the metal", "products_less_the_molecule": {"enthalpy_at_298_K_kJ_per_mol": {"ωB97M-V": 287.9, "PBE0-D3(BJ)": 269.0, "r²SCAN-D4": 275.2, "ωB97M(2)": 295.2, "CCSD(T)": 296.3}, "agreement": "They agree on its sign, and span 27 kJ/mol, or 10% of ωB97M-V's.", "the_same_in_plane_waves": {"rev-vdW-DF2": 278.1, "r²SCAN+rVV10": 275.6, "optB88-vdW": 273.5, "RPBE": 253.4}, "PBE0-D3(BJ)_entropy_at_298_K_and_1_bar_J_per_mol_K": 114}, "ceiling_on_the_forward_rate_at_300_°C": {"log10_per_s_in_100_Pa_of_N2": {"ωB97M-V": -9.6, "PBE0-D3(BJ)": -7.9, "r²SCAN-D4": -8.5, "ωB97M(2)": -10.3, "CCSD(T)": -10.4}, "in_ωB97M-V": {"at_high_pressure": {"log10_per_s": -9.6, "Arrhenius_energy_kJ_per_mol": 288, "log10_of_the_prefactor_per_s": 16.6}, "log10_of_the_share_of_10_Pa_of_this_reactant_that_this_step_alone_would_split_at_equilibrium": -8.1}}}], "these_channels_together": {"conditions": "10 Pa of the vapour in 100 Pa of N2. In ωB97M-V at 300 °C the fastest is RhH(CO)4 → RhH(CO)3 + CO, which has only a ceiling. It's for single molecules, with no oligomer counted.", "fastest_of_them_at_300_°C": "the same in every method", "log10_of_the_ceiling_on_the_forward_rate_per_s": {"100 °C": {"ωB97M-V": 5.1, "PBE0-D3(BJ)": 3.7, "r²SCAN-D4": 2.5, "ωB97M(2)": 3.7, "CCSD(T)": 4.4}, "200 °C": {"ωB97M-V": 6.0, "PBE0-D3(BJ)": 5.2, "r²SCAN-D4": 4.4, "ωB97M(2)": 5.2, "CCSD(T)": 5.6}, "300 °C": {"ωB97M-V": 6.5, "PBE0-D3(BJ)": 5.9, "r²SCAN-D4": 5.5, "ωB97M(2)": 5.9, "CCSD(T)": 6.2}, "400 °C": {"ωB97M-V": 6.6, "PBE0-D3(BJ)": 6.3, "r²SCAN-D4": 6.0, "ωB97M(2)": 6.3, "CCSD(T)": 6.5}}, "spread_across_methods_in_powers_of_ten": {"100 °C": 2.6, "200 °C": 1.6, "300 °C": 1.0, "400 °C": 0.6}, "°C_at_which_the_ceiling_on_the_forward_rate_reaches_0.01_per_s": {"ωB97M-V": "under 25", "PBE0-D3(BJ)": "under 25", "r²SCAN-D4": "under 25", "ωB97M(2)": "under 25", "CCSD(T)": "under 25"}, "°C_at_which_RhH(CO)4 → RhH(CO)3 + CO_alone_would_split_1%_of_10_Pa_of_its_reactant_at_equilibrium": {"ωB97M-V": "under 25", "PBE0-D3(BJ)": "under 25", "r²SCAN-D4": 45, "ωB97M(2)": "under 25", "CCSD(T)": "under 25"}}, "species": [{"species": "RhH(CO)4", "spin_in_ωB97M-V": "singlet", "spins_relaxed_in_DFT": ["singlet"], "in_PBE0-D3(BJ)": {"ligands": [{"ligand": "CO", "count": 3, "distances_Å": {"Rh–C": [1.938]}, "summed_bond_order": 0.68, "intrinsic_charge_e": -0.14}, {"ligand": "CO", "count": 1, "distances_Å": {"Rh–C": [1.959]}, "summed_bond_order": 0.66, "intrinsic_charge_e": -0.07}, {"ligand": "H", "count": 1, "distances_Å": {"Rh–H": [1.581]}, "summed_bond_order": 0.58, "intrinsic_charge_e": -0.12}], "centre's_charge_e": {"intrinsic": 0.6, "Bader": 0.47}, "dipole_moment_D": 0.58, "highest_filled_level_eV": -7.51, "orbital_gap_eV": 6.44, "zero_point_energy_kJ_per_mol": 104.8, "entropy_at_298_K_J_per_mol_K": 417, "atoms_Å": "Rh 0.000 0.000 0.000; C -1.828 -0.458 -0.455; O -2.912 -0.726 -0.653; C 0.714 0.084 -1.822; O 1.126 0.132 -2.874; C 1.155 -1.405 0.671; O 1.798 -2.221 1.124; C 0.385 1.828 0.519; O 0.582 2.884 0.882; H -0.578 -0.069 1.470"}}, {"species": "RhH(CO)3", "spin_in_ωB97M-V": "singlet", "spins_relaxed_in_DFT": ["singlet", "triplet"], "in_PBE0-D3(BJ)": {"ligands": [{"ligand": "CO", "count": 2, "distances_Å": {"Rh–C": [1.908]}, "summed_bond_order": 0.76, "intrinsic_charge_e": 0.0}, {"ligand": "CO", "count": 1, "distances_Å": {"Rh–C": [1.932]}, "summed_bond_order": 0.75, "intrinsic_charge_e": -0.04}, {"ligand": "H", "count": 1, "distances_Å": {"Rh–H": [1.612]}, "summed_bond_order": 0.56, "intrinsic_charge_e": -0.21}], "centre's_charge_e": {"intrinsic": 0.25, "Bader": 0.39}, "atoms_Å": "Rh 0.000 0.000 0.000; C 0.227 -0.646 -1.781; O 0.431 -0.999 -2.837; C -1.796 -0.625 0.344; O -2.848 -0.992 0.547; C 0.367 0.850 1.669; O 0.653 1.373 2.630; H 1.500 0.518 -0.286"}}, {"species": "CO", "spin_in_ωB97M-V": "singlet", "in_PBE0-D3(BJ)": {"bond_lengths_Å": {"C–O": [1.12]}, "atoms_Å": "C 0.000 0.000 0.000; O -1.112 0.001 -0.160"}}, {"species": "Rh(CO)4", "spin_in_ωB97M-V": "doublet", "spins_relaxed_in_DFT": ["doublet"], "in_PBE0-D3(BJ)": {"ligands": [{"ligand": "CO", "count": 4, "distances_Å": {"Rh–C": [1.929]}, "summed_bond_order": 0.75, "intrinsic_charge_e": -0.12}], "centre's_charge_e": {"intrinsic": 0.47, "Bader": 0.48}, "atoms_Å": "Rh 0.000 0.000 0.000; C -1.658 0.219 -0.960; O -2.656 0.305 -1.495; C 0.517 -1.577 -0.983; O 0.834 -2.472 -1.606; C -0.676 0.797 1.621; O -1.070 1.318 2.550; C 1.817 0.559 0.323; O 2.892 0.847 0.552"}}, {"species": "H", "spin_in_ωB97M-V": "doublet"}], "relaxed_again_in_plane_waves": {"method": "From the same search, relaxed in rev-vdW-DF2 with the spin held, and with vibrations by finite differences. Its entropy is harmonic, at 1 bar, with softer modes raised to 50 cm⁻¹.", "species": [{"species": "RhH(CO)4", "in_rev-vdW-DF2": {"spin": "singlet", "entropy_at_298_K_J_per_mol_K": 441, "wavenumbers_cm⁻¹_(imaginary_as_negative)": "50 51 70 71 75 262 263 286 339 339 401 414 465 466 472 472 482 744 744 1982 2019 2019 2052 2103"}}]}, "run_times": ["search over shapes, conformers and spins, with the learned potential OrbMol-v2, 4 runs (2 to 10 atoms): 9 to 94 s each on 4 vCPUs (AMD EPYC, Intel Xeon).", "rev-vdW-DF2 relaxations and vibrations in plane waves, in the DFT code (10 atoms): 868 s on 8 vCPUs (AMD EPYC).", "single points in four functionals in plane waves, in the DFT code, 6 runs (1 to 10 atoms): 57 to 141 s each on 8 vCPUs (AMD EPYC).", "PBE0-D3(BJ) relaxations and vibrations, in the DFT code (10 atoms): 150 s on 8 vCPUs (AMD EPYC).", "single points in four functionals, with PBE0's charges and bond orders, in the DFT code (10 atoms): 75 s on 8 vCPUs (AMD EPYC).", "survey of the ways to fall apart, with the learned potential OrbMol-v2 (10 atoms): 31 s on 4 vCPUs (AMD EPYC).", "PBE0 single points without and with spin–orbit coupling, in the DFT code, 5 runs (1 to 10 atoms): 4 to 106 s each on 4 vCPUs (AMD EPYC).", "CCSD(T) in a triple-zeta basis, and MP2 in a quadruple-zeta one, in the DFT code, 2 runs (8 to 10 atoms): 58 to 130 s each on 16 vCPUs (AMD EPYC).", "PBE0-D3(BJ) relaxations and vibrations, in the DFT code, 4 runs (1 to 9 atoms): 3 to 2,065 s each on 4 vCPUs (AMD EPYC).", "single points in four functionals, with PBE0's charges and bond orders, in the DFT code, 4 runs (1 to 9 atoms): 4 to 151 s each on 4 vCPUs (AMD EPYC).", "CCSD(T) in a triple-zeta basis, and MP2 in a quadruple-zeta one, in the DFT code, 2 runs (1 to 2 atoms): 2 to 4 s each on 4 vCPUs (AMD EPYC).", "CCSD(T) in a triple-zeta basis, and MP2 in a quadruple-zeta one, in the DFT code, in which at least one calculation stopped for want of memory (9 atoms): 214 s on 16 vCPUs (AMD EPYC).", "CCSD(T) in a triple-zeta basis, and MP2 in a quadruple-zeta one, in the DFT code (9 atoms): 484 s on 32 vCPUs (AMD EPYC)."]}